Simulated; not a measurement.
{"formula": "GaAs3O9", "space_group": "Cc", "property": "electronic permittivity and Born charges", "method": {"name": "HSE06 perturbation theory, with the ions held, on the structure from r²SCAN", "program": "dft", "known_error": "In our tests of HSE06 on 19 crystals without moments, the electronic permittivity was typically 2% from the measured one, and at worst 35% too low."}, "notes": ["The indices and the reflectance, at normal incidence, hold well below the gap and above the vibrations, and the polarisability is by Clausius and Mossotti's relation. A single permittivity is a mean over directions, and the single index and the reflectance follow from the mean electronic permittivity. The principal indices are listed lowest first, and the birefringence is their spread.", "Tensors have x along a and y in the plane of a and b, and a Born tensor is that of the atom at its site's listed position, with a row for each direction of the field. An element's sites are numbered in the structure's order.", "The structure's stability wasn't tested in HSE06.", "The remaining notes are on the crystal's structure and ground state.", "The gap in r²SCAN is typically 20 to 30% too narrow, by our tests."], "structure": {"cell": {"a": 13.481, "b": 6.665, "c": 9.672, "beta": 126.99}, "sites": [["Ga", "4a", 0, 0.2343, 0], ["As", "4a", 0.1295, 0.104, 0.8167], ["As", "4a", 0.2393, 0.4605, 0.7281], ["As", "4a", 0.3694, 0.0806, 0.6803], ["O", "4a", 0.0122, 0.1046, 0.8276], ["O", "4a", 0.1217, 0.0455, 0.1757], ["O", "4a", 0.1427, 0.3471, 0.7668], ["O", "4a", 0.1495, 0.3823, 0.0697], ["O", "4a", 0.2655, 0.2755, 0.6255], ["O", "4a", 0.2779, 0.0851, 0.0107], ["O", "4a", 0.3628, 0.4584, 0.4154], ["O", "4a", 0.404, 0.0309, 0.3562], ["O", "4a", 0.4819, 0.166, 0.6757]], "relaxed_in": "r²SCAN", "starting_structure": "a calculated one from the Alexandria database"}, "values": {"electronic_permittivity": 2.98, "refractive_index": 1.73, "principal_refractive_indices": [1.715, 1.728, 1.735], "birefringence": 0.02, "reflectance_below_the_gap": 0.071, "electronic_polarisability_Å3_per_formula_unit": 16.5, "electronic_permittivity_tensor": [[3.0, 0, -0.02], [0, 2.99, 0], [-0.02, 0, 2.95]], "born_charges_e": [{"site": "Ga", "mean": 3.8, "tensor": [[3.84, -0.06, -0.8], [0.27, 3.85, -0.03], [0.85, -0.2, 3.72]]}, {"site": "As1", "mean": 3.78, "tensor": [[3.52, 0.86, 0.05], [-0.62, 3.76, -0.16], [-0.11, 0.21, 4.05]]}, {"site": "As2", "mean": 3.78, "tensor": [[3.9, -0.32, 0.24], [0.45, 4.19, 0.32], [-0.26, -0.15, 3.25]]}, {"site": "As3", "mean": 3.77, "tensor": [[3.83, -0.12, 0.61], [-0.11, 3.74, -0.26], [-0.6, 0.54, 3.73]]}, {"site": "O1", "mean": -1.6, "tensor": [[-2.17, 0.24, 0.48], [0.34, -1.26, -0.23], [0.34, -0.23, -1.38]]}, {"site": "O2", "mean": -1.59, "tensor": [[-1.23, 0.18, 0.03], [-0.08, -1.72, 0.76], [0.04, 0.76, -1.83]]}, {"site": "O3", "mean": -1.79, "tensor": [[-1.94, -1.07, 0.28], [-1.02, -2.35, 0.36], [0.42, 0.5, -1.09]]}, {"site": "O4", "mean": -1.64, "tensor": [[-1.53, -0.42, -0.33], [-0.45, -1.81, -0.64], [-0.45, -0.53, -1.57]]}, {"site": "O5", "mean": -1.83, "tensor": [[-1.99, 1.24, 0.18], [1.13, -2.44, -0.22], [0.39, -0.4, -1.05]]}, {"site": "O6", "mean": -1.84, "tensor": [[-1.28, 0.22, -0.63], [0.43, -1.37, 0.93], [-0.67, 0.79, -2.88]]}, {"site": "O7", "mean": -1.61, "tensor": [[-1.57, 0.45, -0.54], [0.58, -1.61, 0.63], [-0.49, 0.43, -1.66]]}, {"site": "O8", "mean": -1.6, "tensor": [[-1.17, -0.11, -0.05], [0.11, -1.71, -0.74], [0.1, -0.78, -1.91]]}, {"site": "O9", "mean": -1.63, "tensor": [[-2.22, -0.5, 0.49], [-0.39, -1.27, 0.23], [0.44, 0.15, -1.38]]}]}, "ground_state": {"method": "r²SCAN", "program": "dft", "energy_above_hull_meV_per_atom": 34, "magnetic_order": "none"}, "run_times": {"this_property": ["HSE06 single point (26 atoms, 12 k-points): 31 s on 16 vCPUs (Intel Xeon).", "HSE06 DFPT permittivity and Born charges with their ground state (26 atoms, 12 k-points, further k-points of its own for the field's response): 2.9 min on 16 vCPUs (Intel Xeon).", "Together these used 55 vCPU-minutes."]}}